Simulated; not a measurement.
{"material": "amorphous Zn₈₀Si₂₀ oxide", "nominal_atomic_percent": {"O": 54.55, "Si": 9.09, "Zn": 36.36}, "how_its_cells_were_made": "The learned potential PET-MAD-S 1.6 cooled 6 melts of about 99 atoms (starting temperature 3500 to 3900 K) at 77 to 87 K/ps, with its pressure corrected to DFT's, to 45% of their starting temperature, and then to 300 K in a few ps. VASP, in r²SCAN+rVV10 without spin, then relaxed each glass's atoms and volume at 0 K. Springs kept the hot anions from pairing. So fast a quench leaves more disorder than a real glass has, and the composition may really crystallise or unmix.", "cell": "Number 2 of 6. One cell's values scatter about the glass's.", "atoms_in_the_cell": {"O": 54, "Si": 9, "Zn": 36}, "structure": {"method": "A learned potential's quench, last relaxed in r²SCAN+rVV10 by our DFT code.", "cubic_cell_side_angstrom": 10.548, "positions_angstrom": {"O": [[1.19, 6.22, 7.73], [0.57, 1.25, 3.79], [5.28, 2.31, 4.4], [6.21, 8.25, 9.71], [7.18, 3.91, 9.03], [9.21, 0.15, 6.28], [2.57, 7.04, 2.51], [4.1, 10.32, 7.45], [1.85, 2.56, 9.78], [7.92, 8.79, 3.78], [9.33, 5.28, 6.16], [4.92, 6.92, 5.17], [4.38, 4.86, 2.77], [7.18, 5.17, 3.63], [4.76, 3.84, 10.09], [8.13, 10.45, 0.55], [10.17, 6.0, 2.99], [1.76, 4.79, 1.44], [9.89, 3.49, 3.92], [2.22, 3.33, 4.11], [0.7, 2.65, 6.15], [0.99, 10.27, 1.11], [4.86, 2.23, 7.71], [6.67, 2.74, 0.86], [7.13, 6.87, 6.43], [9.65, 7.9, 6.42], [0.95, 7.25, 0.51], [8.57, 7.8, 0.84], [2.89, 4.06, 7.18], [6.68, 5.45, 0.54], [8.37, 1.36, 3.15], [1.69, 5.96, 4.92], [5.53, 7.94, 2.52], [9.71, 2.62, 8.34], [2.52, 8.82, 6.23], [4.88, 0.58, 9.84], [3.33, 6.2, 10.47], [5.67, 4.57, 6.22], [1.43, 0.09, 7.9], [2.82, 1.23, 5.4], [3.45, 2.19, 1.56], [8.71, 6.37, 8.46], [7.51, 2.4, 5.93], [4.82, 6.5, 7.85], [2.77, 8.52, 8.86], [0.57, 8.98, 4.21], [10.13, 2.33, 1.5], [6.68, 0.34, 8.05], [3.73, 9.02, 0.79], [3.47, 9.67, 3.33], [5.86, 10.1, 5.14], [5.68, 10.45, 2.09], [9.99, 5.07, 10.33], [10.38, 8.8, 9.22]], "Si": [[1.56, 2.06, 4.89], [2.64, 9.58, 7.65], [2.19, 6.37, 1.08], [8.7, 6.62, 6.84], [5.12, 0.72, 8.27], [9.81, 2.11, 3.11], [4.53, 9.21, 2.16], [6.34, 4.01, 10.41], [5.59, 6.19, 6.47]], "Zn": [[3.52, 6.15, 4.03], [6.0, 5.93, 2.35], [3.04, 5.98, 8.09], [0.87, 7.33, 3.47], [9.08, 4.33, 8.81], [8.26, 1.71, 1.06], [6.27, 8.22, 4.53], [5.13, 1.45, 0.95], [6.59, 3.24, 7.39], [3.66, 4.24, 1.05], [1.11, 4.68, 6.42], [1.12, 7.5, 6.12], [9.73, 9.39, 0.35], [6.63, 3.68, 4.6], [7.46, 8.97, 1.95], [10.06, 9.71, 7.65], [7.48, 6.91, 9.94], [9.57, 6.25, 1.24], [7.27, 0.35, 6.22], [6.82, 9.98, 9.8], [8.92, 5.22, 4.25], [4.42, 7.8, 9.81], [0.92, 1.92, 8.17], [1.98, 1.29, 0.72], [0.99, 4.63, 3.37], [0.55, 3.64, 0.29], [9.36, 9.34, 4.83], [4.04, 2.89, 5.99], [6.45, 0.8, 3.73], [3.95, 2.96, 3.26], [3.45, 3.23, 8.82], [0.1, 6.84, 9.21], [3.87, 10.09, 5.21], [1.86, 8.99, 10.48], [9.33, 2.23, 6.46], [1.57, 10.01, 2.98]]}}, "density": {"method": "The volume that VASP's r²SCAN+rVV10 gave after the learned potential's quench.", "known_error": "It was 4% from the measured density (root mean square) in 45 oxide glasses and dense films.", "g_per_cm3": 4.91}, "thermal_conductivity": {"method": "Calculated by the harmonic theory of Allen and Feldman, in r²SCAN+rVV10 without spin, by our plane-wave PAW DFT code. That relaxed the cell's atoms again at its volume, to 0.003 eV/Å, and found its force constants by perturbation theory, at 500 eV and Γ. They were interpolated to 4×4×4 wavevectors, with the long-ranged forces of the Born charges. A mode's diffusivity sums its couplings to the others by the heat flux, and we gave that sum's delta function a Gaussian's standard deviation of 1 meV, which is four spacings of the lower half of the modes. The modes have Bose–Einstein statistics, and the structure is frozen at every temperature. Anharmonicity, the long free paths of sound waves, any electrons' heat and a film's interfaces are left out.", "known_error": "It usually reads low, and it failed its check on films. For about 55 bulk oxide glasses at room temperature, it gave a median 0.8 of the measured value, and 0.65 to 1.1 for eight in ten. About a quarter of those were measured as diffusivities, which we multiplied by our own heat capacities. For 19 oxide and nitride films the median was 0.8 too, but that range was 0.5 to 1.6, and it predicted the changes between one laboratory's films no better than assuming none. In–Zn and In–Ga–Zn oxides read 0.45 to 0.75, and no oxide of Hf or Zr could be checked. Other temperatures are nearly unchecked, and the cold values can be much lower still, as Si₃N₄'s was at 100 K.", "cautions": ["Some of these results are doubtful; see the notes after them."], "at_300_k_w_per_m_k": 0.722, "along_x_y_and_z_at_300_k_w_per_m_k": [0.789, 0.643, 0.735], "by_temperature_w_per_m_k": {"100 K": 0.454, "150 K": 0.569, "200 K": 0.641, "250 K": 0.689, "300 K": 0.722, "400 K": 0.764, "500 K": 0.788, "600 K": 0.802}, "notes_on_the_results": {"cautions": ["In this cell, some interpolated modes away from Γ are imaginary, and are left out."]}}, "dielectric_response": {"method": "Perturbation theory in r²SCAN+rVV10 by our DFT code, on a shifted 2×2×2 mesh, with the ions' part from the harmonic modes at Γ. One soft mode can dominate that part in a cell.", "known_error": "These weren't themselves checked against measurements. In 356 oxide cells both constants were a median 2% above those of a method in VASP, whose static constant erred by about 25% against measured oxides. That one was 1.6 to 1.8 times too high for five of nine films with much La or Zr, and only 0.4 to 0.6 of the four highest measured constants, those of Nb₂O₅, SrTa₂O₆, LaLuO₃ and a bismuth borate.", "electronic_dielectric_constant": 3.6, "static_dielectric_constant": 13.5, "mean_born_charges_e": {"O": -1.94, "Si": 3.2, "Zn": 2.1}}, "run_times": ["r²SCAN+rVV10 relaxation, perturbation theory with a field and Allen–Feldman sums in our DFT code (99 atoms): 604 s on 16 vCPUs (AMD EPYC)."]}